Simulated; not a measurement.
{"formula": "La2Cu2Ga3", "space_group": "C2/m", "property": "relaxed structure and formation energy", "method": {"name": "r²SCAN", "program": "dft", "known_error": "On alloys and other crystals with few anions or none in our tests, it missed measured formation enthalpies by 0.05 eV per atom and volumes by 1.5% on average. Its competing phases and elements may have used any of our builds. Put on one zero, their energies agreed within 0.13 meV per atom in nine of ten, but about one magnetic run in fifty ended in another state."}, "notes": ["A learned potential took the relaxation's first steps, and DFT finished it. No distortion of lower symmetry was looked for, except any that an order of spins or orbitals brings, so the crystal may be unstable against one.", "The hull is built from a list of measured and predicted phases of these elements, in the same method. Most of those were relaxed by a learned potential and then loosely by DFT, which in a few left the potential's cell as it was.", "In our tests the cohesive energies of 22 transition metals missed by 0.4 eV per atom on average, and a compound carries its elements' errors in proportion.", "The states at the Fermi level are averaged over about 0.1 eV.", "A label such as Ga1 counts that element's sites, in the structure's order.", "The formation energy is relative to double hcp La, fcc Cu and α-Ga.", "Our list of phases has no other structure of this formula, so none was compared."], "structure": {"cell": {"a": 10.532, "b": 4.436, "c": 6.552, "beta": 111.67}, "sites": [["La", "4i", 0.3449, 0, 0.2197], ["Cu", "4i", 0.3493, 0, 0.7191], ["Ga", "2a", 0, 0, 0], ["Ga", "4i", 0.0975, 0, 0.4204]], "relaxed_in": "r²SCAN", "before_relaxation": {"source": "a calculated one from the Alexandria database", "space_group": "C2/m", "cell": {"a": 10.491, "b": 4.461, "c": 6.614, "beta": 110.55}, "sites": [["La", "4i", 0.3451, 0, 0.2229], ["Cu", "4i", 0.3512, 0, 0.7267], ["Ga", "2a", 0, 0, 0], ["Ga", "4i", 0.0992, 0, 0.4225]]}}, "values": {"formation_energy_eV_per_atom": -0.458, "energy_above_hull_meV_per_atom": 122, "cohesive_energy_eV_per_atom": 3.91, "band_gap_eV": 0.0, "states_at_fermi_level_per_eV_per_atom": 0.57, "unenhanced_sommerfeld_coefficient_mJ_per_K2_per_mol_of_atoms": 1.34, "density_g_per_cm3": 7.17, "volume_Å3_per_atom": 20.32, "magnetic_order": "none", "dimensions_of_bonding": 3, "is_polar": false, "nearest_neighbours_Å": {"Cu–Ga": 2.54, "Ga–Ga": 2.56, "La–Cu": 3.09}, "neighbours": {"La": "5 Cu at 3.09 to 3.30 Å, 8 Ga at 3.13 to 3.38 Å and 3 La (2 at 3.60 and 1 at 3.91 Å)", "Cu": "5 Ga (2 at 2.54, 1 at 2.65 and 2 at 2.94 Å) and 5 La at 3.09 to 3.30 Å", "Ga1": "2 Ga at 2.56 Å (180° apart), 4 Cu at 2.94 Å and 6 La at 3.38 Å", "Ga2": "3 Cu (2 at 2.54 and 1 at 2.65 Å), 2 Ga at 2.56 and 2.62 Å and 5 La (2 at 3.13, 1 at 3.32 and 2 at 3.34 Å)"}, "shortest_distances_of_other_pairs_Å": {"Cu–Cu": 3.62}, "lowest_mixture_of_other_formulas": [{"formula": "LaGa2", "space_group": "P6/mmm", "share_of_atoms": 0.643, "formation_energy_eV_per_atom": -0.819, "structure_is_from": "the Materials Project"}, {"formula": "LaCu5", "space_group": "P6/mmm", "share_of_atoms": 0.286, "formation_energy_eV_per_atom": -0.137, "structure_is_from": "the Materials Project"}, {"formula": "LaCu2", "space_group": "P6/mmm", "share_of_atoms": 0.071, "formation_energy_eV_per_atom": -0.195, "structure_is_from": "the Materials Project"}], "energy_above_that_mixture_meV_per_atom": 122}, "notes_on_the_results": {"notes": ["No lower state came from starting with parallel or opposed spins."]}, "run_times": {"relaxation_and_ground_state": ["The learned potential PET-MAD, first guess at the structure, which DFT may not use (7 atoms): 10 s on 4 vCPUs (AMD EPYC).", "r²SCAN single point, 7 runs (7 atoms): from 10 s (240 k-points, light settings) to 43 s (240 k-points, spin-polarised, light settings) on 4 vCPUs (Intel Xeon), summing to 3.1 min.", "r²SCAN single point, 5 runs: from 18 s (7 atoms, 672 k-points) to 54 s (14 atoms, 144 k-points, spin-polarised, light settings) on 16 vCPUs (Intel Xeon), summing to 2.3 min.", "r²SCAN relaxation, 2 runs (7 atoms): 21 s (288 k-points, 8 steps) and 25 s (672 k-points, 4 steps) on 16 vCPUs (Intel Xeon).", "r²SCAN single point with band energies (7 atoms, 360 k-points, bands at 424 k-points): 18 s on 16 vCPUs (Intel Xeon).", "Together these used 67 vCPU-minutes."]}}